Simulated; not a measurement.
{"material": "amorphous SiO₂/largely crystalline HfO₂ with an oxide layer of 75% C and 25% Ag", "family": "dipole layers between amorphous silica and largely crystalline hafnia", "design": {"dopant": "C", "codopant": "Ag", "share": 25}, "added_cations_1e14_per_cm2": {"Ag": 1.81, "C": 5.44}, "method": "Learned potentials made this structure. NEP89 quenched the two films, and PET-MAD relaxed them, and then, with every mass set to 25 u, melted the middle of the stack at 5000 K, held it at 3200 K for 4.5 ps, cooled it to 1400 K in 9 ps and then to 100 K, and relaxed it. r²SCAN at 500 eV (PAW, Γ point, dipole correction) then relaxed it for up to 12 steps, towards 0.12 eV/Å. Atoms tagged 0 stayed where the potentials put them, and those tagged 2 moved as one body. The undoped stacks' and crystalline oxides' values were calculated beforehand in the DFT code, with the same PAW files. A threshold shift is the vacuum step of a blank, which is the same stack with a layer of HfO₂, less this stack's. In trials with C alone, no chain of bonds joined the silica to the hafnia in 12 of 16 cells. The shift of such a cell is that of two separate faces with the oxide between them, and not of a bonded gate stack. About half of the carbon was free CO₂.", "check_against_measurements": "This method missed its check: for six elements, differences between mean shifts were 0.32 V off, where 0.25 was allowed and predicting no change gives 0.44. That supports a large change's direction, and not its size. The other quantities are unchecked. No measured shift was compared for Ag. No measured shift was compared for C.", "limits": "There is no silicon channel, gate metal or fixed charge, and the layer was put at the interface by hand. The potentials have no explicit long-range electrostatics. PET-MAD's energies favour large dipoles more than r²SCAN's do, so it probably exaggerates differences between layers. The slab's free faces can set its gap. The melt's height is fixed by an assumed volume for each oxide, which the added thickness mostly repeats.", "note": "This is one small glass. Its step scatters from glass to glass by 0.6 to 1.2 V, depending on the layer, so only the mean of many is a prediction. A state's shares are as the DFT code divides it among the atoms, and another division would give other shares.", "zero_of_the_shifts": "The blank only adds HfO₂ to HfO₂, which should shift nothing, yet its vacuum step lies 0.26 ± 0.05 V from that of the stack with no layer, for an unknown cause. So the zero of these shifts is unsure by about that much, and those from the blank were mostly more negative than the measured ones.", "threshold_shift_of_all_cells_V": {"mean": -0.97, "standard_error": 0.121, "cells": 117, "mean_from_the_stack_with_no_layer": -0.696}, "r2SCAN": {"vacuum_step_hafnia_less_silica_eV": -0.666, "slab_gap_eV": 3.843, "highest_filled_state_shares": {"Si": 0.0, "O": 0.93, "Hf": 0.04, "C": 0.0, "Ag": 0.03}, "lowest_empty_state_shares": {"Si": 0.0, "O": 0.35, "Hf": 0.01, "C": 0.5, "Ag": 0.13}, "threshold_shift_V": -1.309, "largest_force_left_eV_per_angstrom": 1.262, "dopants": {"Ag": {"effective_coordination_number": 2.08, "oxygen_bond_angstrom": 2.18, "share_of_its_oxygens_on_Si": 0.25, "share_of_its_oxygens_on_Hf": 0.75}, "C": {"effective_coordination_number": 1.93, "oxygen_bond_angstrom": 1.168, "share_of_its_oxygens_on_Si": 0.0, "share_of_its_oxygens_on_Hf": 0.42}}, "Si_O_Si_bridges": 47, "oxygens_on_one_Si": 2, "O_O_bonds": 1}, "structure_from_the_learned_potentials": {"cell_angstrom": [10.5, 10.5, 30.0], "elements": "Si Si O O O Si O Si Si O O Si O O Si O O O O O O Si O O Si Si Si Si O O O Si O O O O Si O Si O O O O O Si O O O Si O O Si O Si O O Si O O O Si O Si O O O O O Si O Si O O O O Hf O Hf O Hf O O Hf O Hf Hf O O Hf O O O Hf O Hf O Hf O O O Hf O Hf O Hf Hf O Hf O O O O O O O O O O O O Hf O O O O Hf Hf O O Hf O O O Hf Hf Hf O Hf O O Hf O O O O O O C O Ag O C C O O C C O O C O O O O Ag", "tags": "011011000100011110110110101111011001110111111100100100111010000011000100212111112222122221121212211111221112212111212121221212121222212221112211111111111111111111111", "positions_angstrom": [[5.265, 9.789, 6.294], [7.552, 5.769, 9.305], [1.396, 6.001, 13.692], [4.364, 3.748, 6.699], [8.663, 5.36, 10.433], [1.708, 4.427, 14.038], [2.082, 4.79, 7.35], [4.171, 7.804, 8.308], [0.012, 1.104, 7.021], [3.679, 9.645, 12.002], [4.382, 6.175, 8.027], [0.307, 8.926, 6.03], [2.952, 1.602, 7.504], [9.689, 1.434, 13.354], [9.174, 8.362, 11.463], [9.108, 1.988, 20.762], [6.742, 5.486, 12.387], [5.263, 8.869, 7.672], [9.904, 3.207, 11.274], [9.466, 9.905, 11.825], [6.665, 4.502, 8.82], [3.788, 8.135, 11.441], [1.792, 2.93, 9.245], [0.81, 10.486, 6.133], [10.42, 0.078, 12.929], [8.231, 9.89, 6.267], [1.109, 6.573, 12.212], [6.519, 6.923, 11.696], [2.836, 4.062, 12.884], [1.377, 0.392, 12.304], [0.596, 0.721, 8.519], [6.815, 3.872, 12.416], [0.264, 3.72, 13.717], [3.448, 6.298, 5.658], [4.139, 8.991, 5.368], [7.71, 7.96, 12.025], [2.839, 0.46, 11.62], [6.861, 3.109, 10.956], [2.056, 1.378, 8.837], [2.417, 7.374, 11.739], [9.303, 8.212, 9.859], [0.139, 9.537, 14.213], [6.515, 6.753, 10.076], [5.415, 3.4, 13.1], [10.089, 4.586, 10.419], [3.665, 1.74, 12.104], [1.498, 8.148, 5.239], [10.365, 4.466, 8.826], [9.639, 2.973, 12.869], [6.758, 9.815, 5.608], [2.825, 8.132, 7.449], [5.796, 3.461, 9.758], [8.307, 6.558, 8.119], [2.994, 7.885, 5.842], [4.004, 8.13, 9.85], [2.736, 0.52, 10.001], [4.056, 3.302, 12.183], [8.932, 0.849, 6.658], [10.309, 7.514, 12.223], [9.318, 9.075, 5.34], [3.603, 5.219, 6.919], [0.397, 2.699, 6.911], [4.455, 2.186, 7.306], [5.073, 0.924, 6.469], [4.473, 3.88, 10.676], [0.782, 5.42, 11.111], [5.297, 2.321, 8.705], [10.45, 8.149, 7.448], [1.056, 3.74, 8.02], [5.077, 7.478, 12.162], [9.045, 8.014, 8.278], [8.076, 9.159, 7.7], [2.083, 5.771, 24.702], [4.405, 2.199, 15.547], [9.078, 5.771, 24.698], [9.109, 8.678, 19.317], [10.408, 6.386, 16.367], [3.83, 6.094, 20.622], [8.468, 8.318, 15.193], [7.344, 0.844, 20.607], [9.072, 2.962, 24.758], [2.077, 0.52, 24.708], [0.329, 1.812, 24.336], [0.333, 0.559, 22.752], [9.086, 3.503, 19.402], [9.085, 9.65, 23.238], [9.083, 0.522, 24.709], [0.329, 3.285, 22.949], [3.83, 7.061, 24.334], [9.058, 9.937, 21.004], [7.307, 7.545, 19.1], [5.58, 8.211, 24.761], [7.336, 6.119, 20.614], [5.576, 0.52, 24.694], [2.087, 8.664, 19.466], [7.338, 0.554, 22.751], [2.081, 4.398, 23.23], [9.078, 4.667, 21.071], [2.1, 4.678, 21.108], [0.366, 2.27, 18.874], [5.564, 3.463, 19.427], [5.587, 9.931, 21.088], [9.076, 4.396, 23.232], [7.316, 5.807, 22.752], [0.329, 6.122, 20.626], [3.837, 0.834, 20.592], [0.359, 4.718, 19.179], [5.573, 4.4, 23.234], [2.083, 2.963, 24.758], [9.085, 7.207, 20.831], [2.08, 8.213, 24.76], [0.408, 9.987, 19.137], [2.096, 9.927, 21.086], [5.615, 1.967, 20.818], [7.335, 8.531, 22.949], [2.054, 1.959, 20.855], [5.576, 5.769, 24.712], [2.083, 7.209, 20.905], [3.818, 0.552, 22.746], [5.519, 8.51, 17.014], [5.581, 9.642, 23.231], [5.573, 2.961, 24.758], [5.574, 7.209, 20.908], [3.831, 8.527, 22.941], [7.221, 10.044, 19.082], [3.825, 1.811, 24.328], [2.118, 3.456, 19.5], [3.827, 3.275, 22.933], [5.562, 4.668, 21.071], [7.33, 7.06, 24.336], [0.333, 8.531, 22.939], [0.335, 5.808, 22.747], [7.323, 3.281, 22.939], [0.336, 0.826, 20.573], [0.333, 7.064, 24.33], [2.082, 9.649, 23.232], [3.835, 5.804, 22.75], [5.558, 8.66, 19.469], [3.835, 9.974, 19.133], [2.229, 0.412, 15.913], [7.326, 1.814, 24.33], [9.085, 8.211, 24.761], [3.814, 4.718, 19.147], [7.352, 2.247, 18.928], [10.129, 9.879, 15.534], [0.351, 7.519, 19.082], [9.202, 4.493, 16.946], [9.121, 8.974, 15.958], [5.446, 3.669, 17.002], [7.345, 0.797, 17.197], [3.823, 2.263, 19.056], [5.215, 7.575, 16.379], [7.002, 0.589, 15.232], [2.142, 4.066, 15.514], [6.737, 0.428, 14.152], [2.145, 9.9, 16.454], [9.814, 5.451, 16.654], [3.832, 7.501, 19.092], [2.112, 8.882, 17.023], [4.9, 2.95, 16.256], [8.133, 3.463, 13.25], [4.9, 6.669, 15.752], [7.326, 4.71, 19.163], [9.027, 9.109, 17.23], [1.134, 2.832, 16.858]]}, "structure_after_r2SCAN": {"cell_angstrom": [10.5, 10.5, 30.0], "elements": "Si Si O O O Si O Si Si O O Si O O Si O O O O O O Si O O Si Si Si Si O O O Si O O O O Si O Si O O O O O Si O O O Si O O Si O Si O O Si O O O Si O Si O O O O O Si O Si O O O O Hf O Hf O Hf O O Hf O Hf Hf O O Hf O O O Hf O Hf O Hf O O O Hf O Hf O Hf Hf O Hf O O O O O O O O O O O O Hf O O O O Hf Hf O O Hf O O O Hf Hf Hf O Hf O O Hf O O O O O O C O Ag O C C O O C C O O C O O O O Ag", "tags": "011011000100011110110110101111011001110111111100100100111010000011000100212111112222122221121212211111221112212111212121221212121222212221112211111111111111111111111", "positions_angstrom": [[5.265, 9.789, 6.294], [7.544, 5.777, 9.302], [1.44, 6.1, 13.608], [4.364, 3.748, 6.699], [8.654, 5.379, 10.43], [1.768, 4.538, 13.935], [2.082, 4.79, 7.35], [4.171, 7.804, 8.308], [0.012, 1.104, 7.021], [3.749, 9.702, 11.983], [4.382, 6.175, 8.027], [0.307, 8.926, 6.03], [2.952, 1.602, 7.504], [9.761, 1.521, 13.303], [9.142, 8.43, 11.45], [9.06, 2.913, 20.579], [6.775, 5.549, 12.379], [5.263, 8.869, 7.672], [9.973, 3.296, 11.29], [9.483, 9.974, 11.766], [6.665, 4.502, 8.82], [3.785, 8.191, 11.427], [1.79, 2.928, 9.244], [0.81, 10.486, 6.133], [10.47, 0.17, 12.829], [8.231, 9.89, 6.267], [1.083, 6.692, 12.159], [6.502, 6.971, 11.678], [2.813, 4.116, 12.74], [1.418, 0.471, 12.186], [0.596, 0.721, 8.519], [6.833, 3.935, 12.406], [0.29, 3.831, 13.75], [3.448, 6.298, 5.658], [4.139, 8.991, 5.368], [7.664, 8.047, 11.988], [2.908, 0.508, 11.576], [6.867, 3.132, 10.962], [2.056, 1.378, 8.837], [2.35, 7.552, 11.691], [9.298, 8.224, 9.855], [0.239, 9.652, 14.119], [6.505, 6.766, 10.062], [5.416, 3.49, 13.079], [10.102, 4.655, 10.406], [3.73, 1.784, 12.072], [1.498, 8.148, 5.239], [10.365, 4.466, 8.826], [9.685, 3.069, 12.876], [6.758, 9.815, 5.608], [2.825, 8.132, 7.449], [5.81, 3.462, 9.75], [8.307, 6.558, 8.119], [2.994, 7.885, 5.842], [4.011, 8.154, 9.84], [2.81, 0.535, 9.959], [4.079, 3.354, 12.138], [8.932, 0.849, 6.658], [10.243, 7.566, 12.242], [9.318, 9.075, 5.34], [3.603, 5.219, 6.919], [0.397, 2.699, 6.911], [4.455, 2.186, 7.306], [5.073, 0.924, 6.469], [4.493, 3.924, 10.636], [0.776, 5.551, 11.044], [5.297, 2.321, 8.705], [10.45, 8.149, 7.448], [1.056, 3.74, 8.02], [5.039, 7.47, 12.142], [9.045, 8.014, 8.278], [8.076, 9.159, 7.7], [2.057, 6.738, 24.47], [4.54, 2.46, 15.756], [9.053, 6.738, 24.466], [9.087, 9.566, 19.118], [10.073, 6.709, 15.901], [3.81, 7.028, 20.39], [8.378, 8.958, 15.004], [7.315, 1.761, 20.384], [9.046, 3.928, 24.526], [2.052, 1.487, 24.476], [0.304, 2.779, 24.104], [0.308, 1.526, 22.52], [9.041, 4.389, 19.201], [9.059, 10.617, 23.006], [9.058, 1.489, 24.477], [0.303, 4.252, 22.717], [3.805, 8.027, 24.102], [9.043, 10.87, 20.782], [7.27, 8.432, 18.881], [5.554, 9.177, 24.529], [7.304, 7.032, 20.384], [5.55, 1.487, 24.462], [2.066, 9.575, 19.229], [7.313, 1.52, 22.519], [2.056, 5.365, 22.998], [9.051, 5.614, 20.837], [2.058, 5.629, 20.862], [0.288, 3.123, 18.709], [5.535, 4.38, 19.207], [5.565, 10.88, 20.848], [9.05, 5.363, 23.0], [7.291, 6.774, 22.52], [0.303, 7.028, 20.374], [3.806, 1.758, 20.358], [0.308, 5.602, 18.921], [5.548, 5.367, 23.002], [2.057, 3.93, 24.526], [9.064, 8.133, 20.604], [2.055, 9.18, 24.528], [0.37, 10.885, 18.892], [2.064, 10.869, 20.838], [5.589, 2.91, 20.59], [7.309, 9.498, 22.717], [2.021, 2.893, 20.631], [5.55, 6.735, 24.48], [2.058, 8.146, 20.666], [3.793, 1.518, 22.514], [5.657, 9.438, 16.768], [5.556, 10.609, 22.999], [5.547, 3.928, 24.526], [5.549, 8.154, 20.699], [3.806, 9.494, 22.709], [7.234, 10.94, 18.865], [3.8, 2.778, 24.096], [2.09, 4.374, 19.281], [3.802, 4.242, 22.701], [5.54, 5.618, 20.832], [7.304, 8.027, 24.104], [0.308, 9.498, 22.707], [0.309, 6.775, 22.515], [7.297, 4.248, 22.707], [0.3, 1.729, 20.349], [0.308, 8.031, 24.098], [2.056, 10.616, 23.0], [3.809, 6.771, 22.518], [5.542, 9.578, 19.25], [3.815, 10.892, 18.901], [2.265, 0.946, 15.41], [7.3, 2.781, 24.098], [9.06, 9.178, 24.529], [3.787, 5.626, 18.928], [7.321, 3.128, 18.692], [10.299, 10.138, 15.41], [0.333, 8.409, 18.84], [9.033, 4.825, 16.758], [9.094, 9.53, 15.786], [5.293, 4.391, 16.755], [7.398, 1.687, 16.973], [3.789, 3.169, 18.834], [5.66, 8.44, 16.155], [7.131, 1.245, 15.034], [2.34, 4.221, 15.366], [6.797, 0.874, 14.026], [2.225, 10.527, 16.103], [9.558, 5.786, 16.336], [3.827, 8.413, 18.864], [2.226, 9.596, 16.809], [4.866, 3.437, 16.244], [8.165, 3.541, 13.233], [5.621, 7.468, 15.552], [7.294, 5.61, 18.931], [8.928, 9.806, 17.021], [1.172, 3.32, 16.786]]}, "run_times": ["melt and quench of 2 cells with the learned potential PET-MAD, 64 runs (165 atoms): 2,186 to 5,695 s each on 4 vCPUs (AMD EPYC, Intel Xeon).", "r²SCAN relaxation, 126 runs (165 atoms): 220 to 1,682 s each on 16 vCPUs (AMD EPYC, Intel Xeon).", "HSE06 single point, 4 runs (165 atoms): 579 to 944 s each on 16 vCPUs (AMD EPYC, Intel Xeon)."]}